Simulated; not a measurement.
{"formula": "Sc6AlSb2", "space_group": "P-62m", "property": "orbital make-up of the electronic states", "method": {"name": "r²SCAN, with Löwdin's projections of the states", "program": "our DFT code", "known_error": "In our tests on 61 crystals, our DFT code and VASP agreed within 0.05 eV on a centre and 1 point on a share nine times in ten, but another choice of orbitals often changes a share by 10 to 60% of itself, and typically moves a centre by 0.1 eV, or by 0.3 for an early metal's d and 0.7 for a metal's p."}, "notes": ["Our DFT code projects the states on free atoms' orbitals, made orthogonal by Löwdin's method, and our own script averages over energy, so counts and shares are approximate.", "A shell's centre is the mean energy of the middle 80% of its filled states, over all its element's atoms, and its marks are the means around their 10% and 90% points. Its count includes its share of the bonds, so a formally empty shell has one too.", "Energies are from the Fermi level, and states are counted down to −17 eV. A shell may have gaps between its marks, so its centre is a mean and needn't be a level. Weight in a distant band can pull a mark far out, and the centre too.", "Densities of states are of both spins, and are converged to about 5%, except beside narrow peaks and in dips. Those at the Fermi level are averaged over about 0.1 eV, so beside a steep edge they take in its tail.", "The rest of the states lies in shells that aren't named, such as most elements' outer s, or in no orbital, as between the atoms. Most metals' empty p shells aren't projected on, so their neighbours' counts and shares take in part of that weight.", "The d shell of Sc is wide enough to take in part of the neighbours' states, so its weight in the filled states and at the Fermi level can be too high.", "These states are calculated without spin–orbit coupling, which would split Sb 5p.", "The remaining notes are on the crystal's structure and ground state.", "r²SCAN can give a metal moments that are too large, or that the real one lacks, and can choose the wrong order."], "values": {"filled_shells": {"Sc 3d": {"electrons_per_atom": 1.9, "centre_eV": -1.56, "lower_mark_eV": -4.4, "upper_mark_eV": -0.3}, "Al 3p": {"electrons_per_atom": 2.9, "centre_eV": -1.81, "lower_mark_eV": -3.6, "upper_mark_eV": -1.0}, "Sb 5s": {"electrons_per_atom": 1.6, "centre_eV": -10.18, "lower_mark_eV": -10.6, "upper_mark_eV": -8.7}, "Sb 5p": {"electrons_per_atom": 4.1, "centre_eV": -3.4, "lower_mark_eV": -4.7, "upper_mark_eV": -2.0}}, "states_at_the_fermi_level_per_eV_per_atom": 0.65, "mean_states_per_eV_per_atom_in_ranges_from_the_fermi_level": {"−1.5 to 0 eV": 0.66, "−0.3 to 0 eV": 0.55, "0 to 0.3 eV": 0.85, "0 to 1.5 eV": 0.97}, "shares_at_the_fermi_level_percent": {"Sc 3d": 80, "Al 3p": 2, "Sb 5p": 2, "the rest": 16}, "states_at_the_fermi_level_per_eV_per_atom_of_its_element": {"Sc 3d": 0.78, "Al 3p": 0.14, "Sb 5s": 0.002, "Sb 5p": 0.056}}, "structure": {"cell": {"a": 7.587, "c": 4.208}, "sites": [["Sc", "3f", 0.4058, 0, 0], ["Sc", "3g", 0.7581, 0, 0.5], ["Al", "1a", 0, 0, 0], ["Sb", "2d", "1/3", "2/3", 0.5]], "relaxed_in": "r²SCAN", "starting_structure": "a calculated one from the Alexandria database"}, "ground_state": {"method": "r²SCAN", "program": "our DFT code", "energy_above_hull_meV_per_atom": 28, "magnetic_order": "ferromagnetic"}, "notes_on_the_results": {"notes": ["Within 1.5 eV of the Fermi level the density of states, per eV and atom and averaged over about 0.1 eV, is highest (1.37) at the upper end of that range. Within 1.5 eV of the Fermi level it is lowest (0.45) at −0.45 eV."]}, "run_times": {"this_property": ["Our DFT code, r²SCAN single point with density of states (9 atoms, 324 k-points, 1,600-point k-mesh for the density of states, spin-polarised): 58 s on 16 vCPUs (AMD EPYC)."]}}